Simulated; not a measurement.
{"series": "Ions by the loss of OH from MCl(OH)3, in the gas", "what_changes": "the central atom, M", "about": "These values are gathered from the members' own records, and the series may have further members that aren't given here. A pair of members is compared in the methods that have both. The methods disagree on it if two put it in opposite orders, each by more than any stated margin, and it's otherwise too close to tell if one is within that margin. Signs are counted likewise. A percentage is null where the mean size is within the margin. Agreement between methods doesn't show that they're right.", "quantities": [{"quantity": "the threshold at 0 K of dissociative attachment, with the electron on what is lost, in eV", "methods_and_checks": ["A threshold is the least energy that an electron has to bring for the parts at rest, with no barrier or resonance calculated, and a negative one means that the step gives out energy. Single points in PySCF, in a triple-zeta basis with diffuse functions (quadruple zeta for CCSD(T)), on ωB97X-D3(BJ) structures, with a shared spin–orbit shift and, unless the value is vertical, zero-point energy. A member may never have been made. Each ion has the lowest form that any start reached. Other isomers weren't searched for, and may lie lower. Thresholds of attachment aren't checked against measurements."], "members": [{"member": "e⁻ + TiCl(OH)3 → TiCl(OH)2 + OH⁻", "ωB97M-V": 2.57, "PBE0-D3(BJ)": 2.75, "r²SCAN-D4": 3.02, "B2GP-PLYP-D3(BJ)": 2.75, "CCSD(T)": 2.76}, {"member": "e⁻ + ZrCl(OH)3 → ZrCl(OH)2 + OH⁻", "ωB97M-V": 3.68, "PBE0-D3(BJ)": 3.66, "r²SCAN-D4": 3.65, "B2GP-PLYP-D3(BJ)": 3.67, "CCSD(T)": 3.65}, {"member": "e⁻ + HfCl(OH)3 → HfCl(OH)2 + OH⁻", "ωB97M-V": 4.01, "PBE0-D3(BJ)": 3.95, "r²SCAN-D4": 3.95, "B2GP-PLYP-D3(BJ)": 3.98, "CCSD(T)": 3.93}, {"member": "e⁻ + SiCl(OH)3 → SiCl(OH)2 + OH⁻", "ωB97M-V": 4.09, "PBE0-D3(BJ)": 3.94, "r²SCAN-D4": 3.89, "B2GP-PLYP-D3(BJ)": 3.97, "CCSD(T)": 4.04}, {"member": "e⁻ + GeCl(OH)3 → GeCl(OH)2 + OH⁻", "ωB97M-V": 2.59, "PBE0-D3(BJ)": 2.59, "r²SCAN-D4": 2.51, "B2GP-PLYP-D3(BJ)": 2.61, "CCSD(T)": 2.7}, {"member": "e⁻ + SnCl(OH)3 → SnCl(OH)2 + OH⁻", "ωB97M-V": 1.98, "PBE0-D3(BJ)": 1.94, "r²SCAN-D4": 1.88, "B2GP-PLYP-D3(BJ)": 1.93, "CCSD(T)": 2.04}], "agreement": {"margin": 0.05, "all methods": {"on_each_member's_sign": {"agree": 6, "disagree": 0}, "on_each_pair's_order": {"agree": 13, "disagree": 1, "too_close_to_tell": 1}}, "PBE0-D3(BJ) against ωB97M-V": {"on_each_member's_sign": {"agree": 6, "disagree": 0}, "on_each_pair's_order": {"agree": 13, "disagree": 0, "too_close_to_tell": 2}, "mean_difference": -0.015, "mean_absolute_difference_as_percent_of_the_mean_size": 2.4, "mean_absolute_difference_in_changes_between_members_as_percent_of_their_mean_size": 11.6}, "r²SCAN-D4 against ωB97M-V": {"on_each_member's_sign": {"agree": 6, "disagree": 0}, "on_each_pair's_order": {"agree": 13, "disagree": 1, "too_close_to_tell": 1}, "mean_difference": -0.00333, "mean_absolute_difference_as_percent_of_the_mean_size": 4.9, "mean_absolute_difference_in_changes_between_members_as_percent_of_their_mean_size": 21.8}, "B2GP-PLYP-D3(BJ) against ωB97M-V": {"on_each_member's_sign": {"agree": 6, "disagree": 0}, "on_each_pair's_order": {"agree": 13, "disagree": 0, "too_close_to_tell": 2}, "mean_difference": -0.00167, "mean_absolute_difference_as_percent_of_the_mean_size": 2.2, "mean_absolute_difference_in_changes_between_members_as_percent_of_their_mean_size": 10.8}, "CCSD(T) against ωB97M-V": {"on_each_member's_sign": {"agree": 6, "disagree": 0}, "on_each_pair's_order": {"agree": 14, "disagree": 0, "too_close_to_tell": 1}, "mean_difference": 0.0333, "mean_absolute_difference_as_percent_of_the_mean_size": 2.7, "mean_absolute_difference_in_changes_between_members_as_percent_of_their_mean_size": 12.0}}}, {"quantity": "the threshold at 0 K of dissociative ionisation, in eV", "methods_and_checks": ["A threshold is the least energy that an electron has to bring for the parts at rest, with no barrier or resonance calculated, and a negative one means that the step gives out energy. Single points in PySCF, in a triple-zeta basis with diffuse functions (quadruple zeta for CCSD(T)), on ωB97X-D3(BJ) structures, with a shared spin–orbit shift and, unless the value is vertical, zero-point energy. A member may never have been made. Each ion has the lowest form that any start reached. Other isomers weren't searched for, and may lie lower. The check that follows covers only the members that are marked as within it. On 16 measured thresholds of dissociative ionisation (of halomethanes, three hydrides and three carbonyls), ωB97M-V is off by a mean of 0.25 eV (2.1%), which passes the limit of 3% that was set beforehand, as do its trends."], "members": [{"member": "e⁻ + TiCl(OH)3 → TiCl(OH)2⁺ + OH + 2 e⁻", "ωB97M-V": 12.37, "PBE0-D3(BJ)": 12.27, "r²SCAN-D4": 12.32, "B2GP-PLYP-D3(BJ)": 12.34, "CCSD(T)": 12.47}, {"member": "e⁻ + ZrCl(OH)3 → ZrCl(OH)2⁺ + OH + 2 e⁻", "ωB97M-V": 12.25, "PBE0-D3(BJ)": 12.09, "r²SCAN-D4": 12.1, "B2GP-PLYP-D3(BJ)": 12.29, "CCSD(T)": 12.35}, {"member": "e⁻ + HfCl(OH)3 → HfCl(OH)2⁺ + OH + 2 e⁻", "ωB97M-V": 12.57, "PBE0-D3(BJ)": 12.41, "r²SCAN-D4": 12.48, "B2GP-PLYP-D3(BJ)": 12.6, "CCSD(T)": 12.62}, {"member": "e⁻ + SiCl(OH)3 → SiCl(OH)2⁺ + OH + 2 e⁻", "ωB97M-V": 12.82, "PBE0-D3(BJ)": 12.76, "r²SCAN-D4": 12.78, "B2GP-PLYP-D3(BJ)": 12.81, "CCSD(T)": 12.94}, {"member": "e⁻ + GeCl(OH)3 → GeCl(OH)2⁺ + OH + 2 e⁻", "ωB97M-V": 12.28, "PBE0-D3(BJ)": 12.19, "r²SCAN-D4": 12.23, "B2GP-PLYP-D3(BJ)": 12.29, "CCSD(T)": 12.4}, {"member": "e⁻ + SnCl(OH)3 → SnCl(OH)2⁺ + OH + 2 e⁻", "ωB97M-V": 11.97, "PBE0-D3(BJ)": 11.83, "r²SCAN-D4": 11.89, "B2GP-PLYP-D3(BJ)": 11.94, "CCSD(T)": 12.07}], "agreement": {"margin": 0.05, "all methods": {"on_each_member's_sign": {"agree": 6, "disagree": 0}, "on_each_pair's_order": {"agree": 12, "disagree": 0, "too_close_to_tell": 3}}, "PBE0-D3(BJ) against ωB97M-V": {"on_each_member's_sign": {"agree": 6, "disagree": 0}, "on_each_pair's_order": {"agree": 14, "disagree": 0, "too_close_to_tell": 1}, "mean_difference": -0.118, "mean_absolute_difference_as_percent_of_the_mean_size": 1.0, "mean_absolute_difference_in_changes_between_members_as_percent_of_their_mean_size": 14.2}, "r²SCAN-D4 against ωB97M-V": {"on_each_member's_sign": {"agree": 6, "disagree": 0}, "on_each_pair's_order": {"agree": 14, "disagree": 0, "too_close_to_tell": 1}, "mean_difference": -0.0767, "mean_absolute_difference_as_percent_of_the_mean_size": 0.6, "mean_absolute_difference_in_changes_between_members_as_percent_of_their_mean_size": 13.2}, "B2GP-PLYP-D3(BJ) against ωB97M-V": {"on_each_member's_sign": {"agree": 6, "disagree": 0}, "on_each_pair's_order": {"agree": 12, "disagree": 0, "too_close_to_tell": 3}, "mean_difference": 0.00167, "mean_absolute_difference_as_percent_of_the_mean_size": 0.2, "mean_absolute_difference_in_changes_between_members_as_percent_of_their_mean_size": 10.4}, "CCSD(T) against ωB97M-V": {"on_each_member's_sign": {"agree": 6, "disagree": 0}, "on_each_pair's_order": {"agree": 14, "disagree": 0, "too_close_to_tell": 1}, "mean_difference": 0.0983, "mean_absolute_difference_as_percent_of_the_mean_size": 0.8, "mean_absolute_difference_in_changes_between_members_as_percent_of_their_mean_size": 7.7}}}, {"quantity": "the threshold at 0 K of dissociative attachment, with the electron on what remains, in eV", "methods_and_checks": ["A threshold is the least energy that an electron has to bring for the parts at rest, with no barrier or resonance calculated, and a negative one means that the step gives out energy. Single points in PySCF, in a triple-zeta basis with diffuse functions (quadruple zeta for CCSD(T)), on ωB97X-D3(BJ) structures, with a shared spin–orbit shift and, unless the value is vertical, zero-point energy. A member may never have been made. Each ion has the lowest form that any start reached. Other isomers weren't searched for, and may lie lower. Thresholds of attachment aren't checked against measurements."], "members": [{"member": "e⁻ + TiCl(OH)3 → TiCl(OH)2⁻ + OH", "note": "ωB97M-V is 0.39 eV from CCSD(T) for this value, so the main value is unsure. CCSD(T) is unsure, since its triples move it by 0.66 eV for this value. Its own record has more doubts.", "ωB97M-V": 3.6, "PBE0-D3(BJ)": 3.67, "r²SCAN-D4": 4.09, "B2GP-PLYP-D3(BJ)": 3.91, "CCSD(T)": 3.99}, {"member": "e⁻ + ZrCl(OH)3 → ZrCl(OH)2⁻ + OH", "ωB97M-V": 4.79, "PBE0-D3(BJ)": 4.71, "r²SCAN-D4": 4.77, "B2GP-PLYP-D3(BJ)": 4.78, "CCSD(T)": 4.7}, {"member": "e⁻ + HfCl(OH)3 → HfCl(OH)2⁻ + OH", "ωB97M-V": 4.97, "PBE0-D3(BJ)": 4.83, "r²SCAN-D4": 4.94, "B2GP-PLYP-D3(BJ)": 4.95, "CCSD(T)": 4.85}, {"member": "e⁻ + SiCl(OH)3 → SiCl(OH)2⁻ + OH", "ωB97M-V": 3.64, "PBE0-D3(BJ)": 3.62, "r²SCAN-D4": 3.72, "B2GP-PLYP-D3(BJ)": 3.75, "CCSD(T)": 3.77}, {"member": "e⁻ + GeCl(OH)3 → GeCl(OH)2⁻ + OH", "ωB97M-V": 1.17, "PBE0-D3(BJ)": 1.22, "r²SCAN-D4": 1.21, "B2GP-PLYP-D3(BJ)": 1.31, "CCSD(T)": 1.39}, {"member": "e⁻ + SnCl(OH)3 → SnCl(OH)2⁻ + OH", "ωB97M-V": 0.22, "PBE0-D3(BJ)": 0.21, "r²SCAN-D4": 0.21, "B2GP-PLYP-D3(BJ)": 0.19, "CCSD(T)": 0.32}], "agreement": {"margin": 0.05, "all methods": {"on_each_member's_sign": {"agree": 6, "disagree": 0}, "on_each_pair's_order": {"agree": 14, "disagree": 0, "too_close_to_tell": 1}}, "PBE0-D3(BJ) against ωB97M-V": {"on_each_member's_sign": {"agree": 6, "disagree": 0}, "on_each_pair's_order": {"agree": 14, "disagree": 0, "too_close_to_tell": 1}, "mean_difference": -0.0217, "mean_absolute_difference_as_percent_of_the_mean_size": 2.0, "mean_absolute_difference_in_changes_between_members_as_percent_of_their_mean_size": 4.2}, "r²SCAN-D4 against ωB97M-V": {"on_each_member's_sign": {"agree": 6, "disagree": 0}, "on_each_pair's_order": {"agree": 14, "disagree": 0, "too_close_to_tell": 1}, "mean_difference": 0.0917, "mean_absolute_difference_as_percent_of_the_mean_size": 3.6, "mean_absolute_difference_in_changes_between_members_as_percent_of_their_mean_size": 8.5}, "B2GP-PLYP-D3(BJ) against ωB97M-V": {"on_each_member's_sign": {"agree": 6, "disagree": 0}, "on_each_pair's_order": {"agree": 14, "disagree": 0, "too_close_to_tell": 1}, "mean_difference": 0.0833, "mean_absolute_difference_as_percent_of_the_mean_size": 3.4, "mean_absolute_difference_in_changes_between_members_as_percent_of_their_mean_size": 6.6}, "CCSD(T) against ωB97M-V": {"on_each_member's_sign": {"agree": 6, "disagree": 0}, "on_each_pair's_order": {"agree": 14, "disagree": 0, "too_close_to_tell": 1}, "mean_difference": 0.105, "mean_absolute_difference_as_percent_of_the_mean_size": 5.7, "mean_absolute_difference_in_changes_between_members_as_percent_of_their_mean_size": 10.1}}}]}